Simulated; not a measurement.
{"formula": "Y2PdGe2", "space_group": "C2/m", "property": "orbital make-up of the electronic states", "method": {"name": "r²SCAN, with Löwdin's projections of the states", "program": "our DFT code", "known_error": "In our tests on 61 crystals, our DFT code and VASP agreed within 0.05 eV on a centre and 1 point on a share nine times in ten, but another choice of orbitals often changes a share by 10 to 60% of itself, and typically moves a centre by 0.1 eV, or by 0.3 for an early metal's d and 0.7 for a metal's p."}, "notes": ["Our DFT code projects the states on free atoms' orbitals, made orthogonal by Löwdin's method, and our own script averages over energy, so counts and shares are approximate.", "A shell's centre is the mean energy of the middle 80% of its filled states, over all its element's atoms, and its marks are the means around their 10% and 90% points. Its count includes its share of the bonds, so a formally empty shell has one too.", "Energies are from the Fermi level, and states are counted down to −12 eV, or −17 for Y 4d, Ge 4s and Ge 4p. A shell may have gaps between its marks, so its centre is a mean and needn't be a level. Weight in a distant band can pull a mark far out, and the centre too.", "Densities of states are of both spins, and are converged to about 5%, except beside narrow peaks and in dips. Those at the Fermi level are averaged over about 0.1 eV, so beside a steep edge they take in its tail.", "The rest of the states lies in shells that aren't named, such as most elements' outer s, or in no orbital, as between the atoms. Most metals' empty p shells aren't projected on, so their neighbours' counts and shares take in part of that weight.", "The d shell of Y is wide enough to take in part of the neighbours' states, so its weight in the filled states and at the Fermi level can be too high.", "The remaining notes are on the crystal's structure and ground state.", "r²SCAN can give a metal moments that are too large, or that the real one lacks, and can choose the wrong order."], "values": {"filled_shells": {"Y 4d": {"electrons_per_atom": 2.0, "centre_eV": -2.3, "lower_mark_eV": -7.2, "upper_mark_eV": -0.3}, "Pd 4d": {"electrons_per_atom": 9.2, "centre_eV": -3.54, "lower_mark_eV": -4.7, "upper_mark_eV": -1.9}, "Ge 4s": {"electrons_per_atom": 1.3, "centre_eV": -8.9, "lower_mark_eV": -10.4, "upper_mark_eV": -4.9}, "Ge 4p": {"electrons_per_atom": 3.0, "centre_eV": -2.82, "lower_mark_eV": -5.4, "upper_mark_eV": -0.9}}, "states_at_the_fermi_level_per_eV_per_atom": 0.42, "mean_states_per_eV_per_atom_in_ranges_from_the_fermi_level": {"−1.5 to 0 eV": 0.53, "−0.3 to 0 eV": 0.53, "0 to 0.3 eV": 0.36, "0 to 1.5 eV": 0.44}, "shares_at_the_fermi_level_percent": {"Y 4d": 60, "Ge 4p": 22, "Pd 4d": 10, "Ge 4s": 1, "the rest": 7}, "states_at_the_fermi_level_per_eV_per_atom_of_its_element": {"Y 4d": 0.63, "Pd 4d": 0.22, "Ge 4s": 0.013, "Ge 4p": 0.23}}, "structure": {"cell": {"a": 10.615, "b": 4.31, "c": 10.294, "beta": 117.74}, "sites": [["Y", "4i", 0.0076, 0, 0.3273], ["Y", "4i", 0.1861, 0, 0.1056], ["Pd", "4i", 0.2752, 0, 0.6466], ["Ge", "4i", 0.3626, 0, 0.4336], ["Ge", "4i", 0.4787, 0, 0.1163]], "relaxed_in": "r²SCAN", "starting_structure": "a calculated one from the Alexandria database"}, "ground_state": {"method": "r²SCAN", "program": "our DFT code", "energy_above_hull_meV_per_atom": 13, "magnetic_order": "ferromagnetic"}, "notes_on_the_results": {"notes": ["Within 1.5 eV of the Fermi level the density of states, per eV and atom and averaged over about 0.1 eV, is highest (0.71) at −1.45 eV. Within 1.5 eV of the Fermi level it is lowest (0.35) at +0.20 eV."]}, "run_times": {"this_property": ["Our DFT code, r²SCAN single point with density of states (10 atoms, 9×9×9 k-mesh, 17×17×17 k-mesh for the density of states, spin-polarised): 4.0 min on 16 vCPUs (AMD EPYC)."]}}